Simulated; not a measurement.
{"formula": "LiNbIrIn", "space_group": "F-43m", "property": "band gap", "method": {"name": "HSE06, without phonons or spin–orbit coupling, but for the values that name the coupling", "program": "dft", "known_error": "In our tests on nine compounds of Pd, Pt or Ir without moments, none an oxide, fluoride or chloride, HSE06 missed the measured gap by 0.3 eV on average, either way."}, "notes": ["In our tests on eight semiconductors of Ru or Ir, HSE06's gaps were 0.3 eV wider than measured on average, and r²SCAN's were the nearer in six.", "The change that spin–orbit coupling makes to the gap is from HSE06 made self-consistent with it."], "structure": {"cell": {"a": 6.331}, "sites": [["Li", "4a", 0, 0, 0], ["Nb", "4c", 0.25, 0.25, 0.25], ["Ir", "4b", 0.5, 0.5, 0.5], ["In", "4d", 0.75, 0.75, 0.75]], "relaxed_in": "r²SCAN", "starting_structure": "a calculated one from the Open Quantum Materials Database"}, "values": {"band_gap_eV": 1.09, "gap_type": "indirect", "valence_top_at": "W", "conduction_bottom_at": "X", "least_direct_gap_eV": 1.6, "least_direct_gap_at": "W", "band_gap_with_spin_orbit_eV": 1.06, "least_direct_gap_with_spin_orbit_eV": 1.51}, "ground_state": {"method": "r²SCAN", "program": "dft", "energy_above_hull_meV_per_atom": 0, "band_gap_eV": 0.71, "band_gap_with_spin_orbit_eV": 0.69, "magnetic_order": "none"}, "run_times": {"this_property": ["HSE06 single point with band energies (4 atoms, 6×6×6 k-mesh, bands at 2 k-points): 12 s on 16 vCPUs (Intel Xeon).", "HSE06 single point (4 atoms, 4×4×4 k-mesh): 3 s on 16 vCPUs (AMD EPYC).", "HSE06+SOC single point (4 atoms, 4×4×4 k-mesh): 16 s on 16 vCPUs (Intel Xeon).", "Together these used 8.3 vCPU-minutes."]}}